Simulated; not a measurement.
{"material": "amorphous Al₇₈Si₂₂ oxide", "nominal_atomic_percent": {"Al": 29.89, "O": 61.69, "Si": 8.43}, "how_its_cells_were_made": "The learned potential PET-MAD-S 1.6 cooled 6 melts of about 100 atoms (starting temperature 3600 to 4400 K) at 79 to 97 K/ps, with its pressure corrected to DFT's, to 45% of their starting temperature, and then to 300 K in a few ps. VASP, in r²SCAN+rVV10 without spin, then relaxed each glass's atoms and volume at 0 K. Springs kept the hot anions from pairing. So fast a quench leaves more disorder than a real glass has, and the composition may really crystallise or unmix.", "cell": "Number 5 of 6. One cell's values scatter about the glass's.", "atoms_in_the_cell": {"Al": 30, "O": 61, "Si": 8}, "structure": {"method": "A learned potential's quench, last relaxed in r²SCAN+rVV10 by our DFT code.", "cubic_cell_side_angstrom": 10.289, "positions_angstrom": {"Al": [[0.91, 4.83, 5.31], [0.19, 2.79, 0.34], [5.11, 2.02, 9.9], [8.89, 10.08, 0.59], [9.58, 6.75, 0.37], [2.91, 9.36, 4.64], [9.35, 1.57, 8.47], [9.63, 6.13, 7.79], [6.91, 3.93, 3.57], [1.14, 0.04, 2.59], [4.48, 0.97, 6.58], [7.98, 3.86, 0.4], [6.38, 6.53, 10.25], [1.57, 0.24, 7.25], [0.6, 8.01, 5.77], [4.04, 4.04, 5.05], [4.62, 1.72, 4.11], [9.65, 4.98, 2.65], [4.69, 7.52, 2.79], [7.55, 6.88, 3.97], [7.63, 1.45, 5.56], [8.34, 3.79, 6.47], [2.73, 2.84, 8.4], [1.55, 2.76, 3.57], [3.21, 2.36, 1.47], [3.39, 8.7, 8.5], [9.2, 9.09, 8.29], [1.49, 7.12, 3.13], [6.46, 10.07, 8.15], [1.78, 0.75, 10.05]], "O": [[9.57, 4.05, 1.23], [4.59, 9.68, 7.58], [5.62, 0.28, 9.73], [4.07, 5.55, 5.86], [8.4, 0.24, 4.6], [5.68, 7.34, 6.68], [0.34, 6.03, 9.28], [8.76, 2.15, 6.89], [2.34, 0.46, 1.4], [4.65, 3.04, 8.32], [4.08, 0.26, 4.93], [3.3, 2.35, 3.23], [4.67, 2.54, 5.67], [1.84, 9.24, 6.04], [9.91, 8.43, 4.45], [7.75, 3.18, 4.92], [6.89, 4.24, 7.28], [5.09, 9.06, 2.02], [2.63, 6.08, 0.14], [9.4, 8.44, 10.06], [0.12, 6.53, 2.03], [8.19, 0.21, 9.08], [10.16, 0.16, 7.61], [8.04, 5.35, 3.28], [7.59, 8.83, 7.42], [6.57, 8.26, 10.15], [4.0, 8.49, 10.07], [6.28, 1.43, 3.66], [10.09, 7.76, 7.29], [1.05, 1.13, 3.93], [3.29, 1.92, 9.94], [7.97, 6.45, 8.17], [8.0, 6.77, 5.63], [9.0, 2.98, 9.51], [2.26, 3.78, 5.05], [2.28, 4.55, 8.21], [3.9, 7.92, 4.6], [1.46, 2.89, 1.64], [10.25, 0.91, 0.26], [7.52, 0.52, 1.41], [5.24, 4.13, 3.76], [0.22, 4.11, 3.85], [2.05, 9.83, 8.81], [5.11, 1.75, 1.39], [1.22, 6.54, 4.87], [9.75, 9.76, 2.27], [5.17, 6.37, 1.35], [6.47, 3.3, 9.81], [7.97, 5.79, 0.4], [5.47, 5.59, 9.09], [7.77, 8.33, 3.08], [1.09, 2.27, 9.03], [5.8, 6.75, 4.04], [9.87, 4.84, 6.58], [7.28, 3.11, 1.99], [3.86, 4.02, 1.14], [3.09, 6.42, 2.59], [6.36, 0.93, 6.76], [2.77, 1.51, 7.14], [1.94, 8.83, 3.24], [2.54, 7.2, 8.04]], "Si": [[5.31, 9.17, 0.4], [6.59, 1.59, 2.08], [8.88, 9.36, 3.64], [2.07, 5.95, 8.94], [7.27, 7.29, 6.96], [3.7, 5.57, 1.24], [5.86, 4.15, 8.49], [4.83, 6.85, 5.4]]}}, "density": {"method": "The volume that VASP's r²SCAN+rVV10 gave after the learned potential's quench.", "known_error": "It was 4% from the measured density (root mean square) in 45 oxide glasses and dense films.", "g_per_cm3": 3.06}, "thermal_conductivity": {"method": "Calculated by the harmonic theory of Allen and Feldman, in r²SCAN+rVV10 without spin, by our plane-wave PAW DFT code. That relaxed the cell's atoms again at its volume, to 0.003 eV/Å, and found its force constants by perturbation theory, at 500 eV and Γ. They were interpolated to 4×4×4 wavevectors, with the long-ranged forces of the Born charges. A mode's diffusivity sums its couplings to the others by the heat flux, and we gave that sum's delta function a Gaussian's standard deviation of 1.6 meV, which is four spacings of the lower half of the modes. The modes have Bose–Einstein statistics, and the structure is frozen at every temperature. Anharmonicity, the long free paths of sound waves, any electrons' heat and a film's interfaces are left out.", "known_error": "It usually reads low, and it failed its check on films. For about 55 bulk oxide glasses at room temperature, it gave a median 0.8 of the measured value, and 0.65 to 1.1 for eight in ten. About a quarter of those were measured as diffusivities, which we multiplied by our own heat capacities. For 19 oxide and nitride films the median was 0.8 too, but that range was 0.5 to 1.6, and it predicted the changes between one laboratory's films no better than assuming none. In–Zn and In–Ga–Zn oxides read 0.45 to 0.75, and no oxide of Hf or Zr could be checked. Other temperatures are nearly unchecked, and the cold values can be much lower still, as Si₃N₄'s was at 100 K.", "at_300_k_w_per_m_k": 1.37, "along_x_y_and_z_at_300_k_w_per_m_k": [1.37, 1.48, 1.27], "by_temperature_w_per_m_k": {"100 K": 0.538, "150 K": 0.843, "200 K": 1.08, "250 K": 1.25, "300 K": 1.37, "400 K": 1.54, "500 K": 1.63, "600 K": 1.69}}, "dielectric_response": {"method": "Perturbation theory in r²SCAN+rVV10 by our DFT code, on a shifted 2×2×2 mesh, with the ions' part from the harmonic modes at Γ. One soft mode can dominate that part in a cell.", "known_error": "These weren't themselves checked against measurements. In 356 oxide cells both constants were a median 2% above those of a method in VASP, whose static constant erred by about 25% against measured oxides. That one was 1.6 to 1.8 times too high for five of nine films with much La or Zr, and only 0.4 to 0.6 of the four highest measured constants, those of Nb₂O₅, SrTa₂O₆, LaLuO₃ and a bismuth borate.", "electronic_dielectric_constant": 2.74, "static_dielectric_constant": 8.72, "mean_born_charges_e": {"Al": 2.79, "O": -1.79, "Si": 3.18}}, "run_times": ["r²SCAN+rVV10 relaxation, perturbation theory with a field and Allen–Feldman sums in our DFT code (99 atoms): 357 s on 16 vCPUs (AMD EPYC)."]}